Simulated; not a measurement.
{"formula": "BiRhBr6", "space_group": "C2", "property": "electric field gradients and quadrupole couplings", "method": {"name": "r²SCAN+rVV10", "program": "dft", "known_error": "In our tests on 74 crystals, 83 quadrupole couplings of various elements lay typically 10% from the measured ones, and within 25% four times in five, though small ones can be far off."}, "notes": ["The gradients are for atoms at rest. Vzz is the tensor's principal value of largest size. A coupling is the size of eQVzz/h, for the isotope's tabulated quadrupole moment Q (Stone, IAEA, INDC(NDS)-0833, 2021, and for Bi arXiv:2503.19488). A site's number counts its element's sites in the structure's order. The gradients are calculated with harder PAW data than usual, which can change the gradients at elements other than Bi by about a tenth.", "Spin–orbit coupling is left out, which can move the gradients at and beside Bi. In our tests it moved some heavy elements' by next to nothing, and Bi's in Bi₂Se₃ by over half.", "The remaining notes are on the crystal's structure and ground state.", "In our tests on compounds of Rh, Ir, Pd, Pt or Au with oxygen or a halogen, the gap in r²SCAN+rVV10 was typically 30 to 50% narrower than HSE06's, which may itself be too wide."], "caution": "Some of these results are doubtful; see the notes after them.", "structure": {"cell": {"a": 6.79, "b": 11.78, "c": 6.545, "beta": 109.93}, "sites": [["Bi", "2a", 0, 0, 0], ["Rh", "2a", 0, 0.6676, 0], ["Br", "4c", 0.2206, 0.6717, 0.7629], ["Br", "4c", 0.2311, 0.8125, 0.249], ["Br", "4c", 0.2219, 0.5182, 0.2453]], "relaxed_in": "r²SCAN+rVV10", "starting_structure": "a calculated one from the Open Quantum Materials Database"}, "values": {"sites": {"Bi": {"Vzz_1e21_V_per_m2": 9.99, "asymmetry": 0.24, "Vzz_axis": "at 65° to its shortest bond (to Br)", "isotope": "209Bi", "quadrupole_coupling_size_MHz": 102, "highest_NQR_line_MHz": 16.9}, "Rh": {"Vzz_1e21_V_per_m2": 1.18, "asymmetry": 0.9}, "Br1": {"Vzz_1e21_V_per_m2": -35.0, "asymmetry": 0.73, "isotope": "79Br", "quadrupole_coupling_size_MHz": 261, "highest_NQR_line_MHz": 142}, "Br2": {"Vzz_1e21_V_per_m2": -33.7, "asymmetry": 0.83, "isotope": "79Br", "quadrupole_coupling_size_MHz": 251, "highest_NQR_line_MHz": 139}, "Br3": {"Vzz_1e21_V_per_m2": -33.9, "asymmetry": 0.78, "isotope": "79Br", "quadrupole_coupling_size_MHz": 253, "highest_NQR_line_MHz": 139}}}, "ground_state": {"method": "r²SCAN+rVV10", "program": "dft", "energy_above_hull_meV_per_atom": 32, "magnetic_order": "none"}, "notes_on_the_results": {"notes": ["By Löwdin's projections, Bi's p orbital along the axis of Vzz holds 0.65 electrons, and the two across it 0.68 each on average. These counts move charge from anions to cations, so they compare only between sites with like neighbours, and to about 0.03 electron. In our tests an imbalance of under 0.2 electron followed the gradient poorly.", "Where the asymmetry is near 1, Vzz's sign and axis say little."]}, "run_times": {"this_property": ["r²SCAN+rVV10 single point with electric field gradients (8 atoms, 180 k-points, 800 eV cutoff): 1.8 min on 4 vCPUs (Intel Xeon).", "r²SCAN+rVV10 single point (8 atoms, 180 k-points): 71 s on 4 vCPUs (Intel Xeon).", "Together these used 12 vCPU-minutes."]}}